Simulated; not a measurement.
{"formula": "Mg2HgZnSe4", "space_group": "I-42m", "property": "point defect", "of": {"defect": "Zn vacancy"}, "method": {"name": "DD-RSH-CAM supercell at one k-point, with the atoms held where r²SCAN+rVV10 left them after a search in PBEsol, and corrected for its size", "program": "VASP 6.6.1, with our DFT code for the band gap and the permittivities, and pydefect 0.10.1 for the correction", "known_error": "This sort of defect wasn't checked systematically, but donors' levels deeper than 0.1 eV were 0.4 eV from measured ones on average, and anion vacancies' 0.2 eV."}, "notes": ["Charges from +4 to −2 were calculated, in a supercell of 48 atoms whose images lie 11.1 Å apart. There, at one mean-value k-point, away from Γ, VASP relaxed 39 defect structures with PBEsol, and then, with r²SCAN+rVV10, the best at each charge that the defect held. A relaxation stops, often at its first step in the second functional, once it is predicted to gain under 4 meV more in the first or 8 meV in the second, and that gain is counted. One that runs out of steps may have up to 50 meV left. The size correction (after Kumagai and Oba) uses a static permittivity of 9.8 to 10.1 by axis.", "VASP then ran DD-RSH-CAM on six of the defect's structures and on the perfect cell, with the atoms held. Those are the states that were stable in r²SCAN or might become so, and the hybrid hasn't tested any other charge. The valence-band top is the perfect cell's highest level, moved by r²SCAN's step from its k-point to the true top, and the gap of 2.8 eV is DD-RSH-CAM's by our DFT code. These values leave out spin–orbit coupling, which narrows the ground state's gap by 0.11 eV. DD-RSH-CAM's share of exact exchange falls from 100% at short range to 17% at long range, which is the inverse of the crystal's electronic permittivity, and is half way between at 0.4 Å.", "At a charge of 0 or above, the vacancy's holes can bond the anions around it in many ways. So further starting structures brought those anions together, or moved one towards the empty site. The most promising new structures, if any, were also relaxed in r²SCAN+rVV10, and count where it finds them clearly lower. A still lower one isn't ruled out.", "The remaining notes are on the crystal's structure and ground state.", "The gap in r²SCAN+rVV10 is typically 20 to 30% too narrow, by our tests.", "With spin–orbit coupling a gap in r²SCAN+rVV10 is usually too narrow, so it needn't be nearer the real one than the gap without."], "caution": "Some of these results are doubtful; see the notes after them.", "structure": {"cell": {"a": 5.936, "c": 11.681}, "sites": [["Mg", "4d", 0, 0.5, 0.25], ["Hg", "2a", 0, 0, 0], ["Zn", "2b", 0, 0, 0.5], ["Se", "8i", 0.2338, 0.2338, 0.3747]], "relaxed_in": "r²SCAN+rVV10", "starting_structure": "a calculated one from the Alexandria database"}, "values": {"host_band_gap_eV": 2.76, "stable_charges": null, "transition_levels": [{"charges": "+4/+2", "above_valence_band_eV": null, "below_conduction_band_eV": null}, {"charges": "+2/0", "above_valence_band_eV": 0.98, "below_conduction_band_eV": 1.78}, {"charges": "0/-2", "above_valence_band_eV": 1.48, "below_conduction_band_eV": 1.28}]}, "ground_state": {"method": "r²SCAN+rVV10", "program": "our DFT code", "energy_above_hull_meV_per_atom": 29, "magnetic_order": "none"}, "notes_on_the_results": {"notes": ["As the Fermi level rises through the gap, the defect's charge seems to go from +4 to +2, then 0, then −2. (+4/+2) isn't settled: at a charge of +3, no state was found that holds its electron, but with a calculated band mass of 0.16 free-electron masses that would be bound too tightly for a hydrogen-like model. Whatever that state's energy, the charges +4 and +2 cross 0.12 eV above the valence-band top and 2.64 eV below the conduction-band bottom. The charge of +2 may not be stable at all, since the state at a charge of +3 may lie lower. (+2/0) lies 0.98 eV above the valence-band top and 1.78 eV below the conduction-band bottom. It takes more than one electron at once, and there the charge +1 lies at most 0.98 eV higher (which is what a free hole adds to the charge of 0), so the size of any negative U isn't known. (0/−2) lies 1.48 eV above the valence-band top and 1.28 eV below the conduction-band bottom. It takes more than one electron at once (negative U), and there the charge −1 lies 0.20 eV higher.", "Counting from the valence-band top, the study from r²SCAN+rVV10's energies, in HSE06's gap of 2.1 eV, has (+2/0) at 0.51 eV; (0/−1) unsettled at 0.87 eV; (−1/−2) at 1.14 eV. That puts (+2/0) 1.62 eV and (−1/−2) 0.99 eV below HSE06's conduction-band bottom. That study's energy at a charge of −1 isn't plain r²SCAN's, whose self-interaction tends to spread a carrier. The trapped hole's energy is taken from its orbital, as calculated in the same structure without that carrier.", "At a charge of −2, its 4 nearest Se (at first 2.45 Å away) move about 0.1 Å inwards. At a charge of 0, its 4 nearest Se (at first 2.45 Å away) move by 0.1 to 0.5 Å inwards, and two Se have formed a bond of 2.42 Å. At a charge of +2, its 4 nearest Se (at first 2.45 Å away) move about 0.45 Å inwards, and 4 atoms have between them formed 2 Se–Se bonds of 2.42 Å. At a charge of +4, one Se atom nearby moves 2.4 Å, into the empty site, and then has 3 Se at 2.37 to 2.41 Å.", "At a charge of +4, DD-RSH-CAM leaves a force of 0.9 eV/Å, net of any in the perfect cell, on an atom, so that state might gain up to some tenths of an eV by relaxing. With self-interaction taken out, the study in r²SCAN traps a hole 1.14 eV from the valence-band top, at a charge of −1. Methods can differ by half an eV or more on such a carrier, even on one structure.", "At a charge of +4 it has in effect become Se on Zn's site beside a vacancy of Se. No barrier to that change was calculated, so a plain vacancy may persist, with other levels. Only the nearest neighbours are listed, so longer bonds may be left out."]}, "run_times": {"this_property": ["Our DFT code, r²SCAN DFPT permittivity and Born charges with their ground state (8 atoms, 75 k-points, 7×7×7 k-mesh for the density and further k-points of its own for the field's response): 94 s on 4 vCPUs (AMD EPYC).", "Our DFT code, RPA@r²SCAN dielectric matrix at one q-point with its ground state (8 atoms, 4 k-points, 859 empty bands, 150 eV screening cutoff): 16 s on 16 vCPUs (AMD EPYC).", "Our DFT code, DD-RSH-CAM single point (8 atoms, 75 k-points): 40 s on 16 vCPUs (AMD EPYC).", "Our DFT code, r²SCAN single point, 2 runs (8 atoms): 8 s (75 k-points) and 9 s (200 k-points) on 4 vCPUs (Intel Xeon 6975P-C).", "Our DFT code, r²SCAN single point with band energies, 3 runs (8 atoms): from 9 s (75 k-points, bands at 3 k-points) to 15 s (75 k-points, bands at 49 k-points) on 4 vCPUs, summing to 33 s.", "Our DFT code, HSE06 single point (8 atoms, 75 k-points): 30 s on 16 vCPUs (AMD EPYC).", "Our DFT code, r²SCAN DFPT Γ-point phonons, permittivity and Born charges with their ground state (8 atoms, 75 k-points, 7×7×7 k-mesh for the density and further k-points of its own for the field's response): 88 s on 4 vCPUs (AMD EPYC 9R45).", "pydefect, finite-size charge corrections, 49 runs: 2 to 3 s each on 4 vCPUs, summing to 2.1 min.", "Its runs, timed or not, include those on the perfect crystal, and the semilocal search for the defect's structures."]}}